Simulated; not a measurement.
{"material": "P2₁/c La₂SiO₅(010) on Fm-3m Ir(111)", "what": "A dielectric film's permittivity, and the inverse capacitance of its ideal interface, calculated in r²SCAN+rVV10", "check_against_measurements": "The interface capacitance from this method failed its check against measurements, so it is only an ideal, abrupt interface's and shouldn't be taken for a real device's. On six measured capacitors it did worse than guessing, being about 60 m²/F too low for two of amorphous Al₂O₃, for which sapphire stood in, and from 7 too low to 9 too high for the others. The permittivities were far better than guessing, but also missed the bars that were set beforehand: the static one through a few crystals with soft modes, and the electronic one narrowly.", "cell": {"method": "Both lattices are from r²SCAN+rVV10 in VASP, and the electrode is strained to fit the film. This is the pair's smallest fit, whose faces needn't be those that would grow. The learned potential PET-MAD, with D3's dispersion, relaxed 32 placings and chose the endings and how the two lie. r²SCAN+rVV10 in our DFT code then relaxed the stack to 0.01 eV/Å, within any symmetry that it nearly had, and with the electrode's last 3 Å held where that potential left it. The DFT runs have no spin. It wasn't searched for unstable modes, and nothing tests whether the two would react.", "film": {"bulk_lattice_lengths_A": [9.279, 7.502, 7.012], "atoms": 112, "thickness_between_outer_atoms_A": 25.8, "plane_at_the_interface_before_relaxing": "1 O"}, "electrode": {"bulk_lattice_lengths_A": [3.833, 3.833, 3.833], "atoms": 50, "thickness_between_outer_atoms_A": 9.0, "plane_at_the_interface_before_relaxing": "10 Ir", "strain_in_the_plane": "−0.8% and −2.2%"}, "shortest_distance_across": "2.04 Å, from the electrode's Ir to the film's O"}, "definitions": "The permittivity is along the film's normal. For a film of thickness t, 1/C per area is t/(ε ε₀) plus this one interface's inverse capacitance, and a capacitor's other interface adds its own. t counts from where the film would begin if all its atoms had the density of its middle, and each Å by which that plane is moved into the film adds 11.29/ε m²/F. A negative value only means that the film acts thinner than t. The added oxide thickness is the same quantity in Å of SiO₂. The electrode's imperfect screening is included. A small part of that, the Fermi level's rise within its bands, was worked out from its levels outside the program. Here t counts from 1.73 Å above the electrode's highest atom. Our DFT code's own output counts t from the input's dielectric_boundary, midway between the two sides, and lacks that small part, so it prints another value.", "with_relaxed_ions": {"method": "r²SCAN+rVV10, on 4×3 k-points with 0.15 eV of Gaussian smearing. A charged sheet over the film draws in 3×10¹² electrons per cm², and the values come from a straight line through the potential's change in the film. The ions relax in its field, at 0 K, with the film free along its normal and in shear but clamped in its plane. Constant forces cancel those that the first relaxation left.", "program": "Our DFT code (PAW, 500 eV)", "known_error": "The permittivity was a median of 4% from measurements at room temperature, on 39 crystals, but four of the five measured above 30 came out 18 to 110% too high. The inverse capacitance failed its check, and in trials on about 40 stacks a thicker film, a tighter relaxation or an electrode's finer k-mesh moved it by up to 0.8 m²/F, but for one that then fell into another structure.", "warnings": ["Some of these results are doubtful; see the notes after them."], "errors_from_the_lines_bend_and_any_leak_alone": {"permittivity": 0.5, "inverse_capacitance_m2_per_F": 0.3}, "static_permittivity": 14.8, "inverse_interface_capacitance_m2_per_F": 0.6, "added_oxide_thickness_A": 0.2, "notes_on_the_results": {"warnings": ["The gate stack's results may be inaccurate because the permittivity varies by 3.2% near the middle of the film. Use a thicker film of one material."]}}, "with_frozen_ions": {"method": "r²SCAN+rVV10, on 4×3 k-points with 0.15 eV of Gaussian smearing. A charged sheet over the film draws in 3×10¹² electrons per cm², and the values come from a straight line through the potential's change in the film. The ions are frozen.", "program": "Our DFT code (PAW, 500 eV)", "known_error": "The permittivity was 5% too high on average, against 36 measured crystals. This inverse capacitance wasn't compared with measurements. A k-mesh twice as fine moved it by up to 0.3 m²/F on ten electrodes. VASP repeated it within 0.5 on five of the six stacks that had a value in both codes.", "errors_from_the_lines_bend_and_any_leak_alone": {"permittivity": 0.01, "inverse_capacitance_m2_per_F": 0.1}, "electronic_permittivity": 3.66, "inverse_interface_capacitance_m2_per_F": 1.6, "added_oxide_thickness_A": 0.6}, "bulk_crystal": {"method": "The dielectric response of the film's bulk crystal in r²SCAN+rVV10, along the film's normal, at 0 K and in a fixed cell", "program": "our DFT code", "known_error": "Against measurements, the electronic value was 5% too high on average (41 crystals). The static one was a median of 5% off (43), but up to 60% too high where a mode is soft, and over three times too high in rutile.", "pressure_at_this_lattice_GPa": 0.1, "static_permittivity": 14.5, "electronic_permittivity": 3.65}, "structure": {"about": "As relaxed above. The first 112 atoms are the film's.", "cell_in_the_plane_A": [[7.012, 0.0], [-2.962, 8.794]], "symbols": "O La O O La Si O O O O Si La O O La O O La O O La Si O O O O Si La O O La O O La O O La Si O O O O Si La O O La O O La O O La Si O O O O Si La O O La O O La O O La Si O O O O Si La O O La O O La O O La Si O O O O Si La O O La O O La O O La Si O O O O Si La O O La O Ir Ir Ir Ir Ir Ir Ir Ir Ir Ir Ir Ir Ir Ir Ir Ir Ir Ir Ir Ir Ir Ir Ir Ir Ir Ir Ir Ir Ir Ir Ir Ir Ir Ir Ir Ir Ir Ir Ir Ir Ir Ir Ir Ir Ir Ir Ir Ir Ir Ir", "positions_A": "0.11 3.86 42.74; 1.30 5.60 41.70; 0.18 1.20 41.96; 1.38 7.92 41.94; -0.76 8.73 41.84; -0.01 2.78 41.57; -0.86 6.39 41.39; 3.64 5.53 41.12; 1.18 3.24 40.52; 5.66 2.78 40.58; 4.90 6.23 40.36; 5.51 0.30 40.28; 3.17 1.09 40.15; 4.67 7.82 39.99; 3.45 3.52 39.69; 5.20 5.35 39.03; 1.62 5.37 39.12; -0.11 3.53 38.35; 1.31 7.91 38.31; 6.72 1.14 38.25; 1.94 0.22 38.19; 1.46 6.35 37.85; 2.08 2.71 37.70; 4.56 3.27 37.46; 0.21 5.81 36.95; 2.71 6.33 36.78; 3.29 2.72 36.59; 2.79 8.83 36.39; -1.96 7.94 36.33; 3.45 1.14 36.24; 4.91 5.51 36.12; 3.08 3.68 35.32; -0.41 3.72 35.41; 1.40 5.52 34.66; 6.97 1.18 34.54; 1.56 7.92 34.48; -0.71 8.80 34.44; -0.22 2.76 34.13; -0.80 6.34 34.03; 3.73 5.75 33.80; 1.03 3.32 33.25; 5.56 2.73 33.04; 4.99 6.30 32.93; 5.47 0.25 32.62; 3.21 1.13 32.58; -2.21 7.88 32.52; 3.37 3.56 32.39; 5.20 5.35 31.66; 1.70 5.36 31.67; -0.14 3.56 30.94; 1.30 7.88 30.79; 6.71 1.14 30.74; 1.97 0.25 30.71; 1.49 6.31 30.39; 2.06 2.73 30.30; 4.54 3.32 30.06; 0.22 5.74 29.52; 2.70 6.34 29.28; 3.28 2.76 29.19; 2.80 8.82 28.87; -1.95 7.93 28.84; 3.46 1.18 28.79; 4.90 5.51 28.64; 3.06 3.71 27.91; -0.44 3.72 27.92; 1.40 5.51 27.19; 6.97 1.19 27.06; 1.56 7.93 27.00; -0.71 8.82 26.97; -0.22 2.76 26.65; -0.80 6.34 26.54; 3.74 5.74 26.33; 1.04 3.31 25.78; 5.57 2.73 25.54; 4.99 6.31 25.44; 5.48 0.26 25.14; 3.20 1.14 25.10; -2.21 7.89 25.04; 3.36 3.55 24.92; 5.18 5.36 24.15; 1.68 5.39 24.25; -0.14 3.55 23.44; 1.31 7.93 23.33; 6.72 1.13 23.26; 1.97 0.24 23.21; 1.48 6.34 22.98; 2.06 2.73 22.81; 4.54 3.27 22.63; 0.20 5.81 22.11; 2.70 6.34 21.87; 3.29 2.74 21.72; 2.81 8.84 21.39; -1.97 7.90 21.37; 3.44 1.17 21.27; 4.88 5.52 21.25; 3.14 3.74 20.47; -0.39 3.65 20.65; 1.34 5.51 19.88; 0.12 1.18 19.60; 1.58 7.92 19.51; -0.71 8.73 19.38; -0.17 2.78 19.30; -0.90 6.26 19.04; 3.58 5.88 18.90; 1.07 3.49 18.51; 5.52 2.64 18.37; 4.86 6.25 17.97; 5.53 0.29 17.74; 3.36 1.06 17.75; 4.81 7.74 17.29; 3.36 3.35 17.82; 4.92 5.05 16.89; 3.01 5.46 6.00; 2.53 6.92 8.19; 4.03 6.63 10.42; 3.05 5.45 12.67; 2.53 6.91 14.84; -1.49 6.34 6.00; -1.98 7.80 8.19; -0.47 7.51 10.42; -1.47 6.34 12.69; -1.97 7.81 14.99; 5.01 3.70 6.00; 4.52 5.16 8.19; -0.99 4.87 10.42; 5.03 3.70 12.64; 4.55 5.16 14.89; 4.49 1.06 6.00; 4.01 2.53 8.19; 5.51 2.23 10.41; 4.51 1.05 12.60; 4.03 2.50 14.80; 1.02 7.22 6.00; 0.53 8.68 8.19; 2.04 8.38 10.42; 1.04 7.22 12.64; 0.56 8.68 14.84; 0.51 4.58 6.00; 0.02 6.04 8.19; 1.52 5.75 10.41; 0.53 4.58 12.62; 0.07 6.04 14.83; -0.01 1.94 6.00; -0.50 3.40 8.19; 1.01 3.11 10.40; 0.02 1.94 12.61; -0.46 3.39 14.81; 3.53 8.10 6.00; 6.00 0.77 8.19; 0.50 0.47 10.42; 3.55 8.09 12.66; 6.02 0.79 14.80; 2.50 2.82 6.00; 2.01 4.28 8.19; 3.52 3.99 10.42; 2.52 2.81 12.64; 2.02 4.28 14.84; 1.99 0.18 6.00; 1.50 1.65 8.19; 3.00 1.35 10.41; 1.99 0.17 12.67; 1.52 1.65 14.83"}, "run_times": ["structure search with the learned potential PET-MAD and D3 (162 atoms): 291 s on 16 vCPUs (Intel Xeon).", "r²SCAN+rVV10 relaxation of the stack in our DFT code (162 atoms): 988 s on 32 vCPUs (AMD EPYC).", "r²SCAN+rVV10 gating of the stack with frozen ions in our DFT code (162 atoms): 834 s on 32 vCPUs (AMD EPYC).", "r²SCAN+rVV10 gating of the stack with relaxed ions in our DFT code (162 atoms): 3,747 s on 60 vCPUs (Intel Xeon).", "r²SCAN+rVV10 dielectric response of the bulk crystal in our DFT code (32 atoms): 319 s on 16 vCPUs (AMD EPYC)."]}